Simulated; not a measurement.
{"formula": "K2Li2IrO4", "space_group": "C2/m", "property": "relaxed structure and formation energy", "method": {"name": "r²SCAN", "program": "Our DFT code, and our DFT code for spin–orbit coupling, in r²SCAN's locally collinear form", "known_error": "On oxides and halides in our tests, it missed measured formation enthalpies by 0.07 eV per atom and volumes by 1% on average. Its competing phases and elements may have used any of our builds. Put on one zero, their energies agreed within 0.13 meV per atom in nine of ten, but about one magnetic run in fifty ended in another state."}, "notes": ["A learned potential took the relaxation's first steps, and DFT finished it. No distortion of lower symmetry was looked for, except any that an order of spins or orbitals brings, so the crystal may be unstable against one.", "The values with spin–orbit coupling rest on a further run, with no atom moved and the spins started along c. All the others leave it out. In our tests on six compounds, our DFT code and VASP differed by 0.01 eV per atom on average in the coupling's effect on the formation energy.", "The hull is built from a list of measured and predicted phases of these elements, in the same method. Most of those were relaxed by a learned potential and then loosely by DFT, which in a few left the potential's cell as it was.", "In our tests the cohesive energies of 22 transition metals missed by 0.4 eV per atom on average, and a compound carries its elements' errors in proportion.", "A label such as O1 counts that element's sites, in the structure's order.", "The formation energy is relative to bcc K, bcc Li, fcc Ir and O₂ molecules.", "Our list of phases has no other structure of this formula, so none was compared.", "Its two gaps alone don't show whether spin–orbit coupling has inverted the bands.", "The magnetic orders were compared without spin–orbit coupling, which is strong on Ir, and can change which is lowest.", "r²SCAN can choose the wrong magnetic order, or give one to a crystal that really has none."], "caution": "Some of these results are doubtful; see the notes after them.", "values": {"formation_energy_eV_per_atom": -1.534, "energy_above_hull_meV_per_atom": 44, "cohesive_energy_eV_per_atom": 4.13, "band_gap_eV": 0.18, "gap_is_direct": false, "least_direct_gap_eV": 0.22, "density_g_per_cm3": 5.36, "volume_Å3_per_atom": 11.99, "magnetic_order": "ferromagnetic", "kind_of_order_is_decided_in_this_method": false, "net_moment_μB_per_formula_unit": 1.0, "formation_energy_with_spin_orbit_eV_per_atom": -1.548, "band_gap_with_spin_orbit_eV": 0.33, "dimensions_of_bonding": 3, "is_polar": false, "nearest_neighbours_Å": {"Li–O": 1.85, "Ir–O": 2.05, "K–O": 2.68}, "neighbours": {"K": "7 O at 2.68 to 2.85 Å and 1 Li at 2.85 Å [1 more O at 3.37 Å]", "Li": "4 O (2 at 1.85, 1 at 1.91 and 1 at 2.02 Å) [LiO₄ tetrahedron, angles 100 to 125°]", "Ir": "6 O (2 at 2.05 and 4 at 2.07 Å) [IrO₆ octahedron, angles 75 to 105°]", "O1": "3 Li (2 at 1.85 and 1 at 2.02 Å), 1 Ir at 2.05 Å and 3 K (1 at 2.68 and 2 at 2.81 Å)", "O2": "1 Li at 1.91 Å, 2 Ir at 2.07 Å and 4 K (2 at 2.80 and 2 at 2.85 Å)"}, "shortest_distances_of_other_pairs_Å": {"Li–Li": 2.32, "Li–Ir": 2.66, "K–K": 3.03, "K–Ir": 3.18, "Ir–Ir": 3.28}, "lowest_mixture_of_other_formulas": [{"formula": "K3LiIrO4", "space_group": "C2/c", "share_of_atoms": 0.615, "formation_energy_eV_per_atom": -1.514, "structure_is_from": "the Materials Project"}, {"formula": "KLi6IrO6", "space_group": "R-3m", "share_of_atoms": 0.239, "formation_energy_eV_per_atom": -1.753, "structure_is_from": "the Materials Project"}, {"formula": "Li3IrO4", "space_group": "C2/m", "share_of_atoms": 0.137, "formation_energy_eV_per_atom": -1.658, "structure_is_from": "OQMD"}, {"formula": "Ir", "share_of_atoms": 0.009}], "energy_above_that_mixture_meV_per_atom": 44}, "structure": {"cell": {"a": 11.671, "b": 3.277, "c": 5.947, "beta": 108.42}, "sites": [["K", "4i", 0.1358, 0, 0.5544], ["Li", "4i", 0.3211, 0, 0.003], ["Ir", "2a", 0, 0, 0], ["O", "4i", 0.1849, 0, 0.1433], ["O", "4i", 0.4855, 0, 0.2012]], "relaxed_in": "r²SCAN", "before_relaxation": {"source": "a calculated one from the Alexandria database", "space_group": "C2/m", "cell": {"a": 11.852, "b": 3.331, "c": 6.033, "beta": 108.53}, "sites": [["K", "4i", 0.1362, 0, 0.554], ["Li", "4i", 0.3217, 0, 0.001], ["Ir", "2a", 0, 0, 0], ["O", "4i", 0.185, 0, 0.1448], ["O", "4i", 0.4862, 0, 0.1997]]}}, "notes_on_the_results": {"notes": ["Through its 4 O, Li shares edges with 2 Li and 2 Ir, and corners with 2 Li (Li–O–Li 125°) and 1 Ir. Through its 6 O, Ir shares edges with 4 Li and 2 Ir, and corners with 2 Li. That count leaves out K.", "The magnetic order is undecided, since an order that lay near or below parallel spins in rougher runs has no final run on this structure.", "A distortion to a lower symmetry strains the crystal by up to 0.9% and shifts atoms by up to 0.02 Å, which is averaged out in the structure that is given. Before that averaging, Ir has 6 O (2 at 2.04, 2 at 2.05 and 2 at 2.10 Å).", "The band gap is indirect, from a point near k = (0.71, 0.23, −0.58) to a point near k = (0.34, 0.24, 0.38). At their nearest, the two edges' k-points lie 0.23 Å⁻¹ apart. Both edges of the gap belong to the minority spin. The least direct gap within one spin lies at a point near k = (0.53, 0.24, 0.34). Here k is in the reciprocal axes of the conventional cell.", "Without a U, the gap in r²SCAN of a compound with moments on an open d shell can be several times too narrow.", "Spin–orbit coupling takes its largest spin moment from 0.48 to 0.33 μB.", "The two runs' gaps are 0.33 eV with the coupling and 0.21 eV without it. The gap with the coupling is given as it stands, so its difference from the ground state's own gap includes the change of PAW data. The spins' common axis was held where it started, and another may be lower in energy.", "With spin–orbit coupling, Ir's spin density can point many ways within each atom, and r²SCAN has no unique form for that. The run with it takes the locally collinear form, which follows the spin's direction at each point. The gap and Ir's spin can depend strongly on that choice, and on the code. The projected form, which is our DFT code's default and takes only the spin along one axis, tends to give narrower gaps, and the multicollinear form wider ones. None is known to be the most accurate. We haven't tested this form's energies or densities of states against another code."]}, "run_times": {"relaxation_and_ground_state": ["The learned potential PET-MAD, first guess at the structure, which DFT may not use (9 atoms): 12 s on 4 vCPUs (AMD EPYC).", "Our DFT code, r²SCAN single point, 2 runs (9 atoms): 13 s (96 k-points, spin-polarised) and 14 s (324 k-points, light settings) on 4 vCPUs (Intel Xeon).", "Our DFT code, r²SCAN single point, 20 runs (spin-polarised): from 12 s (9 atoms, 480 k-points, light settings) to 98 s (36 atoms, 144 k-points) on 16 vCPUs (Intel Xeon), summing to 10 min.", "Our DFT code, r²SCAN relaxation, 4 runs (spin-polarised): from 34 s (9 atoms, 432 k-points, 6 steps) to 1.7 min (36 atoms, 48 k-points, 7 steps) on 16 vCPUs (Intel Xeon), summing to 4.4 min.", "Our DFT code, r²SCAN single point with band energies, 3 runs (9 atoms, 396 k-points, spin-polarised): from 15 s (bands at 75 k-points) to 32 s (bands at 519 k-points) on 16 vCPUs (Intel Xeon), summing to 63 s.", "Our DFT code, r²SCAN single point with band energies (9 atoms, 120 k-points, bands at 21 k-points, spin-polarised): 37 s on 4 vCPUs (Intel Xeon).", "Our DFT code, r²SCAN+SOC single point with band energies (9 atoms, 120 k-points, bands at 21 k-points, with a search for the band edges over many further k-points): 3.9 min on 4 vCPUs (Intel Xeon).", "Together these used 4.6 vCPU-hours."]}}